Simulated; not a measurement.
{"formula": "PtC6N4H12Cl2", "space_group": "P-1", "property": "band gap under pressure", "method": {"name": "r²SCAN+rVV10, from cells of slightly less and more volume with the shape and atoms relaxed, at 0 K", "program": "dft", "known_error": "In our tests of r²SCAN on nine mostly stiff crystals without moments, the gap's dE/d ln V was on average 1.0 eV from the measured one and its dE/dP 7 meV per GPa, though a soft crystal's error per GPa can be many times that."}, "notes": ["Its molecules, chains or layers are only weakly bound to one another, so the modulus, and any slope per GPa, is rough.", "The slopes leave out spin–orbit coupling, which can change them.", "The remaining notes are on the crystal's structure and ground state.", "In a crystal of molecules, the gap in r²SCAN+rVV10 was typically 35 to 45% narrower than by G₀W₀ in our tests."], "caution": "Some of these results are doubtful; see the notes after them.", "structure": {"cell": {"a": 5.398, "b": 7.2, "c": 7.605, "alpha": 115.34, "beta": 91.81, "gamma": 93.73}, "sites": [["Pt", "1a", 0, 0, 0], ["C", "2i", 0.3111, 0.1831, 0.7674], ["C", "2i", 0.3111, 0.2122, 0.4682], ["C", "2i", 0.3283, 0.6331, 0.281], ["N", "2i", 0.189, 0.1299, 0.8632], ["N", "2i", 0.4391, 0.2324, 0.6497], ["H", "2i", 0.2238, 0.3527, 0.4908], ["H", "2i", 0.2417, 0.6498, 0.1579], ["H", "2i", 0.1699, 0.0823, 0.417], ["H", "2i", 0.2059, 0.6799, 0.4013], ["H", "2i", 0.3642, 0.4723, 0.2367], ["H", "2i", 0.448, 0.1833, 0.359], ["Cl", "2i", 0.1844, 0.6995, 0.8286]], "relaxed_in": "r²SCAN+rVV10", "starting_structure": "a measured one from the Crystallography Open Database"}, "values": {"gap_slope_with_pressure_meV_per_GPa": -33.6, "gap_slope_with_log_volume_eV": 0.39, "least_direct_gap_slope_with_log_volume_eV": -0.02, "hydrostatic_bulk_modulus_GPa": 11.5}, "ground_state": {"method": "r²SCAN+rVV10", "program": "dft", "energy_above_hull_meV_per_atom": 294, "band_gap_eV": 3.08, "band_gap_with_spin_orbit_eV": 2.99, "magnetic_order": "none"}, "notes_on_the_results": {"notes": ["With 2% less and more volume (steps of 0.02 in ln V), and the shape and atoms relaxed, the pressure changes by +0.25 and −0.21 GPa, which is a bulk modulus of 11.5 GPa. Each 1% of volume changes a by 0.29%, b by 0.48% and c by 0.10%, and the angles too.", "The r²SCAN+rVV10 gap changes by −7 meV when squeezed and by +8 meV when stretched, so dE/d ln V is 0.39 eV and dE/dP is −33.6 meV per GPa.", "The least direct gap changes by +1 meV when squeezed and by 0 meV when stretched, so its dE/d ln V is −0.02 eV and its dE/dP is 1.9 meV per GPa.", "A slope of under 1 eV in the volume is within the method's error, so even its sign is unsure."]}, "run_times": {"this_property": ["r²SCAN+rVV10 relaxation in a fixed cell, 11 runs (25 atoms, 140 k-points): from 14 s (3 steps) to 45 s (7 steps) on 16 vCPUs, summing to 5.1 min.", "r²SCAN+rVV10 single point with band energies, 3 runs (25 atoms, bands at 69 k-points): from 11 s to 13 s (both of those: 45 k-points) on 16 vCPUs (Intel Xeon), summing to 35 s.", "Together these used 91 vCPU-minutes."]}}